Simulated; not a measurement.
{"formula": "Ta2Al3", "space_group": "Fdd2", "property": "plasma frequency and Fermi velocity", "method": {"name": "r²SCAN", "program": "The DFT code and BoltzTraP2 26.3.1", "known_error": "In our tests on 28 metals, its plasma frequencies missed the measured ones by 13% in the median and were mostly too high, most of all in the magnets Fe and FeSn, at 1.7 and 2.6 times the measured."}, "notes": ["BoltzTraP2 interpolated the bands from 220 irreducible k-points. The sums over the Fermi surface are at 300 K, without spin–orbit coupling. The plasma frequency is Drude's, unscreened. All electrons are taken to have one mean free path λ, which isn't calculated. Correlations that make electrons heavier are left out."], "structure": {"cell": {"a": 9.145, "b": 13.207, "c": 5.301}, "sites": [["Ta", "16b", 0.0626, 0.1953, 0], ["Al", "8a", 0, 0, 0.1198], ["Al", "16b", 0.0647, 0.1129, 0.5134]], "relaxed_in": "r²SCAN", "starting_structure": "a calculated one from the Alexandria database"}, "values": {"plasma_frequency_eV": 3.3, "rms_fermi_velocity_1e5_m_per_s": 3.61, "resistivity_times_mean_free_path_1e-16_ohm_m2": 17.3, "lowest_plasma_frequency_eV": 3.14, "highest_plasma_frequency_eV": 3.42, "resistivity_times_mean_free_path_along_best_axis_1e-16_ohm_m2": 15.9, "resistivity_times_mean_free_path_along_worst_axis_1e-16_ohm_m2": 20.3}, "ground_state": {"method": "r²SCAN", "program": "dft", "energy_above_hull_meV_per_atom": 89, "magnetic_order": "none"}, "notes_on_the_results": {"notes": ["The plasma frequency is 3.42 eV along a, 3.32 along b and 3.14 along c, with a root mean square of 3.30. On their own k-mesh, these sums have 0.51 states per eV and atom at the Fermi level.", "The resistivity times λ is 15.9 × 10⁻¹⁶ Ω m² along b, 16.3 along a and 20.3 along c, with a harmonic mean of 17.3."]}, "run_times": {"this_property": ["r²SCAN single point with band energies, 3 runs (10 atoms, 288 k-points): from 9 s (bands at 320 k-points) to 13 s (bands at 88 k-points) on 16 vCPUs, summing to 33 s.", "BoltzTraP2, band interpolation and Boltzmann transport, 2 runs (10 atoms, 5 bands): 4 s (88 irreducible k-points) and 4 s (220 irreducible k-points) on 4 vCPUs (AMD EPYC).", "Together these used 9.3 vCPU-minutes."]}}